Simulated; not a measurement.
{"title": "On amorphous Al₂O₃ with 7.2 F per nm², one Al atom takes 1 hfac in exchange for the surface's halide", "sort": "ligand exchange", "process": "A model of a step in thermal atomic layer etching. Materials and reagents are varied systematically, so this pair needn't be a known or workable etch.", "surface": "amorphous Al₂O₃ with 7.2 F per nm². The reacting atom is one of the top Al atoms, chosen for its bonds to F. It starts with 2 O and 2 F as neighbours, of which 1 F is terminal.", "notation": "Each energy is that of its equation's right side less the left, so it's negative where energy is released. What isn't in square brackets is a gas. hfac is hexafluoroacetylacetonate.", "series": [{"series": "On fluorides and fluorinated surfaces, a metal atom takes 1 hfac in exchange for the surface's halide", "what_changes": "the surface", "here": "amorphous Al₂O₃ with 7.2 F per nm²"}, {"series": "On surfaces of Al₂O₃ that end in a halide, a metal atom takes 1 hfac in exchange for the surface's halide", "what_changes": "the face or the site", "here": "amorphous Al₂O₃ with 7.2 F per nm²"}, {"series": "On amorphous Al₂O₃ with 7.2 F per nm², one Al atom takes 1 of an anionic ligand in exchange for the surface's halide", "what_changes": "the ligand", "here": "hfac"}, {"series": "On amorphous Al₂O₃ with 7.2 F per nm², one Al atom takes one hfac after another", "what_changes": "their number", "here": 1}], "method": {"slab": "The slab was cut from a glass that the learned potential PET-MAD-S 1.6 quenched from the melt, and that r²SCAN+rVV10 relaxed to zero stress. Its lower part is held, and carries three split water molecules. That potential placed the water, and annealed the slab, and r²SCAN+rVV10 then chose among several forms. The top's F atoms took the places of the hydroxyls from four split water molecules. A search with that potential then led to a lower form of its top, which DFT confirmed and relaxed. For this record DFT relaxed all but the 52 held atoms of the slab's 103 (Al₃₆H₆O₅₃F₈), in a periodic cell of 10.36 by 10.70 Å at 90° (1.11 nm²) that is 30 Å high.", "dft": "Plane-wave PAW DFT in our DFT code, with a cutoff of 570 eV (around which the plane waves fade out), the Γ point alone, Gaussian smearing of 0.02 eV and a dipole correction. Each gas is one molecule in a box, at the same cutoff. Structures were converged on r²SCAN+rVV10's own forces, to 0.03 eV/Å unless a doubt says otherwise, by our optimiser, in which a learned potential only chooses the next point. Each energy is then a single point with a search for lower electronic states, magnetic ones included. The values in HSE06-D3(BJ), rev-vdW-DF2, RPBE and ωB97M-V are such single points on r²SCAN+rVV10's structures, and not those methods' own minima or saddles. RPBE has no dispersion term, so can put a state that dispersion binds, as it does a large adsorbed molecule, far too high.", "search": "Each changed surface was searched with the potential PET-MAD-S 1.6, learned from r²SCAN without spin, with D3(BJ) added, in 144 to 576 relaxations from random starts, short hot dynamics, ligands placed anew and hops of anions. Only forms in which every ligand is whole and bonded to the reacting atom, and no other metal atom has moved by over 1.6 Å, were counted. Those counts include a deeper search, from new starts and with more moves of anions, for the surface without its Al atom and 3 F. More starts were then made from these states' forms and their relatives' (with other ligands, or more or fewer, on this slab or a like one), and most were first relaxed and ranked with a second learned potential. Such a start led DFT to the given form of [the surface with 1 hfac on its Al atom and 1 F fewer]. This record's counts and times leave out that ranking, and the starts that weren't kept. Molecules' shapes and spins were searched with the learned potential OrbMol-v2. DFT relaxed the lowest one or few of each, and its own lowest is given. A lower form may exist."}, "known_errors": ["This sort missed our check against the temperatures at which chlorosilanes and TiCl₄ begin to etch fluoride powders, which tests only an order. Over 17 cases, the energy of an atom's whole removal from one flat face in r²SCAN+rVV10 put 28 of 38 like pairs (74%) in the measured order, where the mark was 75% and chance gives 50%. Those cases rest on seven slabs, and no other ligand or sort of surface was tested.", "A search with twice the effort and another seed led DFT to a form of one of the changed surfaces over 0.1 eV lower in 11 of 46 repeated cases (by up to 1.33 eV). Those repeats were made without any deeper search. On halides, slabs with 1.5 to 2.1 times the atoms changed 12 cases' energies by 0.076 eV on average (2.1% of their mean size), and by at most 0.22. VASP, on the same structures and where it found the same total moments, changed 26 cases' energies by 0.035 eV on average (1.3% of their mean size), and by at most 0.18. A finer k-mesh changed 24 cases' energies by 0.007 eV on average (0.2% of their mean size), and by at most 0.08.", "With two or more ligands on the atom, one search alone can miss a far lower form. ", "Molecules and crystals passed our check of the changes between like cases, against measured or tabulated enthalpies, which include the vibrations that these energies lack. r²SCAN+rVV10's mean errors, with their shares of the enthalpies' mean size, were 0.17 eV (5%) for 19 sublimations of halides, 0.10 eV (9%) for 13 gaseous dimers and adducts, 0.31 eV (33%) for 9 gas reactions that each exchange two to four F for Cl (half of it from InF₃ alone) and 0.33 eV (35%) for 4 reactions that form gaseous acetylacetonates. In the first two groups its values mostly lie above the enthalpies. On r²SCAN+rVV10's structures the four shares were 4, 8, 50 and 52% in HSE06-D3(BJ); 11, 10, 39 and 46% in rev-vdW-DF2; 43, 42, 41 and 53% in RPBE; 4, 5, 35 and 24% in ωB97M-V.", "Energies are electronic ones, extrapolated to no smearing, with no zero-point, thermal or entropy terms and no spin–orbit coupling. They hold for this slab and coverage, and the slab's size wasn't varied for this case.", "These are differences between minima. No barrier was calculated, nor any decomposition of the ligands, and each gas is the one written molecule, though some would condense or form larger ones."], "doubts": ["This is one patch of 1.1 nm² of one glass, whose sites differ from each other and from other patches'."], "values": [{"quantity": "energy to take up the last ligand from its acid", "definition": "[the starting surface] + Hhfac → [the surface with 1 hfac on its Al atom and 1 F fewer] + HF", "eV": {"r²SCAN+rVV10": -0.71, "HSE06-D3(BJ)": -0.63, "rev-vdW-DF2": -0.68, "RPBE": -0.15, "ωB97M-V": -0.86}, "agreement": "The 4 methods with dispersion agree on the sign, and span 0.23 eV, or 32% of r²SCAN+rVV10's value. RPBE, without dispersion, has the same sign as r²SCAN+rVV10."}, {"quantity": "energy for the atom to leave with its ligands", "definition": "[the surface with 1 hfac on its Al atom and 1 F fewer] → [the surface without its Al atom and 3 F] + AlF₂(hfac)", "eV": {"r²SCAN+rVV10": 3.08, "HSE06-D3(BJ)": 2.91, "rev-vdW-DF2": 2.64, "RPBE": 1.25, "ωB97M-V": 3.09}, "agreement": "The 4 methods with dispersion agree on the sign, and span 0.45 eV, or 15% of r²SCAN+rVV10's value. RPBE, without dispersion, has the same sign as r²SCAN+rVV10."}, {"quantity": "energy for the atom to leave as its plain halide", "definition": "[the starting surface] → [the surface without its Al atom and 3 F] + AlF₃", "eV": {"r²SCAN+rVV10": 3.32, "HSE06-D3(BJ)": 3.21, "rev-vdW-DF2": 2.76, "RPBE": 1.75, "ωB97M-V": 3.16}, "agreement": "The 4 methods with dispersion agree on the sign, and span 0.56 eV, or 17% of r²SCAN+rVV10's value. RPBE, without dispersion, has the same sign as r²SCAN+rVV10."}, {"quantity": "energy of the whole removal from this site", "definition": "[the starting surface] + Hhfac → [the surface without its Al atom and 3 F] + AlF₂(hfac) + HF", "eV": {"r²SCAN+rVV10": 2.37, "HSE06-D3(BJ)": 2.28, "rev-vdW-DF2": 1.96, "RPBE": 1.1, "ωB97M-V": 2.23}, "agreement": "The 4 methods with dispersion agree on the sign, and span 0.41 eV, or 17% of r²SCAN+rVV10's value. RPBE, without dispersion, has the same sign as r²SCAN+rVV10."}], "notes": ["With 1 hfac, the Al atom has moved 2.9 Å from its site."], "states": {"about": "All of these are r²SCAN+rVV10's, unless a key names another method. An atom's number is its place in the cell, and a bonded neighbour is any atom within about 1.3 times the sum of the covalent radii. A slab's gap and edges are those of the whole thin slab at its k-points, surface states and underside included, so they aren't the material's own. Where a molecule has no bound empty level, its LUMO is a state of its box. The dipole is the whole cell's, and is positive where its positive end is on top. Numbers differ from state to state. Positions are those of the reacting atom, its ligands and their bonded neighbours, or of the atoms around a vacancy, with the vacuum along +z.", "each": [{"state": "the starting surface", "formula": "Al₃₆H₆O₅₃F₈", "bonded_neighbours_Å": {"Al84": "F101 1.64, F100 1.75, O86 1.78, O87 1.80"}, "bonds_that_tie_it_to_the_surface_Å": {"Al84": [1.75, 1.78, 1.8]}, "bader_charges_e": {"Al84": 2.6}, "gap_eV": {"r²SCAN+rVV10": 4.63, "HSE06-D3(BJ)": 5.66}, "band_edges_from_the_vacuum_eV": {"r²SCAN+rVV10": {"highest_filled": -8.27, "lowest_empty": -3.63}, "HSE06-D3(BJ)": {"highest_filled": -9.13, "lowest_empty": -3.47}}, "dipole_e_Å": -1.2, "positions_Å": "Al84 7.92 0.13 15.73; O86 7.71 1.89 15.75; O87 6.61 -0.63 14.77; F100 9.49 0.29 14.96; F101 8.12 -0.68 17.14"}, {"state": "the surface with 1 hfac on its Al atom and 1 F fewer", "formula": "Al₃₆C₅H₇O₅₅F₁₃", "other_starts_relaxed_by_dft_lie_higher_by_eV": [0.07, 0.07, 0.22, 0.22], "bonded_neighbours_Å": {"Al84": "F102 1.76, O87 1.77, O115 1.80, O103 1.87, O78 1.90"}, "bonds_that_tie_it_to_the_surface_Å": {"Al84": [1.76, 1.77, 1.9]}, "ligands'_bonds_to_metal_atoms_Å": ["hfac: O103–Al84 1.87, O115–Al84 1.80"], "rise_from_its_starting_place_Å": 0.37, "bader_charges_e": {"Al84": 2.61, "O103": -1.3, "O115": -1.33, "sum over the ligands": -0.87}, "gap_eV": {"r²SCAN+rVV10": 3.2, "HSE06-D3(BJ)": 4.32}, "band_edges_from_the_vacuum_eV": {"r²SCAN+rVV10": {"highest_filled": -7.77, "lowest_empty": -4.58}, "HSE06-D3(BJ)": {"highest_filled": -8.55, "lowest_empty": -4.23}}, "dipole_e_Å": -0.84, "positions_Å": "O78 6.16 -3.18 14.98; Al84 5.75 -1.70 16.10; O87 6.39 -0.83 14.69; F102 4.05 -2.15 16.21; O103 5.41 -0.08 16.98; C104 6.09 0.43 17.92; C105 5.74 1.89 18.23; F106 6.21 2.27 19.42; F107 6.30 2.68 17.29; F108 4.43 2.08 18.21; C109 7.10 -0.21 18.63; C110 7.41 -1.52 18.33; C111 8.44 -2.29 19.16; F112 9.35 -2.85 18.36; F113 7.82 -3.26 19.84; F114 9.06 -1.49 20.03; O115 6.88 -2.22 17.39; H116 7.63 0.31 19.42"}, {"state": "Hhfac", "formula": "C₅H₂O₂F₆", "bonded_neighbours_Å": {"H1": "O14 1.01"}, "bader_charges_e": {"H1": 0.65, "O14": -1.16}}, {"state": "HF", "formula": "HF", "bonded_neighbours_Å": {"H1": "F2 0.92"}, "bader_charges_e": {"H1": 0.72, "F2": -0.72}}, {"state": "the surface without its Al atom and 3 F", "formula": "Al₃₅H₆O₅₃F₅", "other_starts_relaxed_by_dft_lie_higher_by_eV": [0.28, 0.71], "bonded_neighbours_Å": {"O84": "Al82 1.69, Al75 1.70", "Al82": "O74 1.68, O84 1.69, O53 1.78, O85 1.92", "Al72": "O74 1.68, O78 1.76, O70 1.80, O59 1.88", "O85": "Al60 1.76, Al51 1.79, Al82 1.92", "Al63": "O77 1.72, O52 1.79, O66 1.80, O48 1.81", "Al60": "O67 1.76, O85 1.76, O47 1.77, O48 1.79", "Al62": "O80 1.75, O67 1.79, O53 1.79, O69 1.83", "Al51": "O85 1.79, O38 1.80, O64 1.82, O59 1.85"}, "gap_eV": {"r²SCAN+rVV10": 4.07, "HSE06-D3(BJ)": 5.1}, "dipole_e_Å": -1.22, "positions_Å": "Al51 5.98 -0.50 11.75; Al60 8.16 1.92 12.06; Al62 6.11 3.45 13.72; Al63 11.06 1.40 13.57; Al72 7.09 -2.19 13.90; Al82 6.81 0.66 14.44; O84 8.17 1.27 15.23; O85 7.17 0.56 12.56"}, {"state": "AlF₂(hfac)", "formula": "AlC₅HO₂F₈", "bonded_neighbours_Å": {"Al1": "F2 1.64, F3 1.64, O16 1.82, O4 1.82"}, "bader_charges_e": {"Al1": 2.61, "F2": -0.87, "F3": -0.87, "O4": -1.31, "O16": -1.31}, "homo_lumo_gap_eV": {"r²SCAN+rVV10": 3.55, "HSE06-D3(BJ)": 4.41}, "positions_Å": "Al1 7.11 9.56 8.10; F2 6.33 9.22 9.50; F3 6.27 9.94 6.75; O4 8.37 10.83 8.40; C5 9.63 10.67 8.32; C6 10.43 11.94 8.63; F7 11.75 11.74 8.53; F8 10.09 12.91 7.77; F9 10.16 12.36 9.87; C10 10.29 9.49 7.99; C11 9.55 8.34 7.71; C12 10.28 7.04 7.35; F13 11.60 7.19 7.33; F14 9.97 6.09 8.24; F15 9.88 6.63 6.14; O16 8.29 8.24 7.72; H17 11.36 9.47 7.94"}, {"state": "AlF₃", "formula": "AlF₃", "bonded_neighbours_Å": {"Al1": "F4 1.63, F3 1.63, F2 1.63"}, "bader_charges_e": {"Al1": 2.6, "F4": -0.87}}]}, "run_times": ["r²SCAN+rVV10 relaxation in our DFT code, with the learned potential PET-MAD choosing the steps, 12 runs (99 to 116 atoms): 34 to 142 s each on 16 vCPUs (AMD EPYC, AMD EPYC 9755, Intel Xeon, Intel Xeon 6975P-C).", "r²SCAN+rVV10 single point in our DFT code, with a search for lower electronic states, 12 runs (99 to 116 atoms): 38 to 130 s each on 16 vCPUs (AMD EPYC, AMD EPYC 9755, Intel Xeon).", "search for low forms with the learned potential PET-MAD and D3(BJ), 5 runs (99 to 116 atoms): 2,687 to 3,803 s each on 16 vCPUs (AMD EPYC).", "search for low forms with the learned potential PET-MAD and D3(BJ) (103 atoms): 2,153 s on 32 vCPUs (Intel Xeon).", "rev-vdW-DF2 single point in our DFT code, with a search for lower electronic states, 4 runs (99 to 116 atoms): 43 to 78 s each on 16 vCPUs (AMD EPYC, AMD EPYC 9755, Intel Xeon).", "RPBE single point in our DFT code, with a search for lower electronic states, 4 runs (99 to 116 atoms): 21 to 68 s each on 16 vCPUs (AMD EPYC, AMD EPYC 9755).", "HSE06-D3(BJ) single point in our DFT code, with a search for lower electronic states, 2 runs (99 to 103 atoms): 13 to 14 s each on one H200.", "ωB97M-V single point in our DFT code, with a search for lower electronic states, 2 runs (99 to 103 atoms): 22 to 26 s each on one H200.", "HSE06-D3(BJ) single point in our DFT code, with a search for lower electronic states (116 atoms): 21 s on one H100.", "ωB97M-V single point in our DFT code, with a search for lower electronic states (116 atoms): 30 s on one H100.", "search for a molecule's low forms with the learned potential OrbMol-v2, 4 runs (2 to 17 atoms): 16 to 102 s each on 8 vCPUs (AMD EPYC).", "r²SCAN+rVV10 relaxation of a molecule in our DFT code, with the learned potential OrbMol-v2 choosing the steps, 4 runs (2 to 17 atoms): 12 to 27 s each on 16 vCPUs (AMD EPYC).", "r²SCAN+rVV10 single point of a molecule in our DFT code, with a search for lower electronic states, 2 runs (15 to 17 atoms): 29 to 34 s each on 16 vCPUs (AMD EPYC).", "rev-vdW-DF2 single point of a molecule in our DFT code, with a search for lower electronic states, 2 runs (15 to 17 atoms): 20 to 24 s each on 16 vCPUs (AMD EPYC).", "RPBE single point of a molecule in our DFT code, with a search for lower electronic states, 2 runs (15 to 17 atoms): 13 to 14 s each on 16 vCPUs (AMD EPYC).", "HSE06-D3(BJ) single point of a molecule in our DFT code, with a search for lower electronic states, 2 runs (15 to 17 atoms): 11 to 19 s each on one H200.", "ωB97M-V single point of a molecule in our DFT code, with a search for lower electronic states (15 atoms): 22 s on one H200.", "r²SCAN+rVV10 single point of a molecule in our DFT code, with a search for lower electronic states, 2 runs (2 to 4 atoms): 29 to 32 s each on 8 vCPUs (AMD EPYC).", "rev-vdW-DF2 single point of a molecule in our DFT code, with a search for lower electronic states, 2 runs (2 to 4 atoms): 18 s each on 8 vCPUs (AMD EPYC).", "RPBE single point of a molecule in our DFT code, with a search for lower electronic states, 2 runs (2 to 4 atoms): 9 to 10 s each on 8 vCPUs (AMD EPYC).", "HSE06-D3(BJ) single point of a molecule in our DFT code, with a search for lower electronic states, 2 runs (2 to 4 atoms): 19 to 20 s each on 8 vCPUs (AMD EPYC).", "ωB97M-V single point of a molecule in our DFT code, with a search for lower electronic states, 2 runs (2 to 4 atoms): 63 to 66 s each on 8 vCPUs (AMD EPYC).", "ωB97M-V single point of a molecule in our DFT code, with a search for lower electronic states (17 atoms): 25 s on one H100.", "HSE06-D3(BJ) single point in our DFT code, with a search for lower electronic states (99 atoms): 328 s on 16 vCPUs (Intel Xeon).", "ωB97M-V single point in our DFT code, with a search for lower electronic states (99 atoms): 531 s on 16 vCPUs (Intel Xeon)."]}